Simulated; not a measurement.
{"formula": "Sr2PdRhO6", "space_group": "C2/m", "property": "orbital make-up of the electronic states", "method": {"name": "r²SCAN, with Löwdin's projections of the states", "program": "our DFT code", "known_error": "In our tests on 61 crystals, our DFT code and VASP agreed within 0.05 eV on a centre and 1 point on a share nine times in ten, but another choice of orbitals often changes a share by 10 to 60% of itself, and typically moves a centre by 0.1 eV, or by 0.3 for an early metal's d and 0.7 for a metal's p."}, "notes": ["Our DFT code projects the states on free atoms' orbitals, made orthogonal by Löwdin's method, and our own script averages over energy, so counts and shares are approximate.", "A shell's centre is the mean energy of the middle 80% of its filled states, over all its element's atoms, and its marks are the means around their 10% and 90% points. Its count includes its share of the bonds, so a formally empty shell has one too.", "What a shell has below the lowest energy that is counted, as in the 2s bands of N, O and F, is left out, so its count can be short.", "Energies are from the valence-band top, and states are counted down to −12 eV. A shell may have gaps between its marks, so its centre is a mean and needn't be a level. Weight in a distant band can pull a mark far out, and the centre too.", "The shares of the highest filled and the lowest empty state are means over any states that are degenerate with them. Those within 0.3 eV can differ, since a flatter band nearby can outweigh that state.", "The rest of the states lies in shells that aren't named, such as most elements' outer s, or in no orbital, as between the atoms. Most metals' empty p shells aren't projected on, so their neighbours' counts and shares take in part of that weight.", "The empty d shell of Sr is projected on for the shares, and not for the counts.", "The d shell of Sr is wide enough to take in part of the neighbours' states, so its weight in the filled states can be too high.", "The remaining notes are on the crystal's structure and ground state.", "r²SCAN can choose the wrong magnetic order, or give one to a crystal that really has none."], "caution": "The crystal's structure or ground state is in some doubt; see the notes after the results.", "structure": {"cell": {"a": 9.678, "b": 5.467, "c": 5.669, "beta": 124.97}, "sites": [["Sr", "4i", 0.2497, 0, 0.7454], ["Pd", "2a", 0, 0, 0], ["Rh", "2d", 0, 0.5, 0.5], ["O", "4i", 0.2509, 0, 0.1692], ["O", "8j", 0.0485, 0.2502, 0.306]], "relaxed_in": "r²SCAN", "starting_structure": "a calculated one from the Alexandria database"}, "values": {"filled_shells": {"Pd 4d": {"electrons_per_atom": 8.0, "centre_eV": -4.01, "lower_mark_eV": -6.4, "upper_mark_eV": -1.0}, "Rh 4d": {"electrons_per_atom": 6.9, "centre_eV": -3.74, "lower_mark_eV": -6.5, "upper_mark_eV": -0.4}, "O 2p": {"electrons_per_atom": 5.0, "centre_eV": -3.09, "lower_mark_eV": -6.0, "upper_mark_eV": -0.9}}, "shares_within_0.3_eV_of_the_valence_band_top_percent": {"O 2p": 48, "Rh 4d": 38, "Pd 4d": 9, "Sr 4d": 2, "the rest": 3}, "shares_within_0.3_eV_of_the_conduction_band_bottom_percent": {"O 2p": 40, "Rh 4d": 39, "Pd 4d": 13, "Sr 4d": 3, "the rest": 5}, "shares_of_the_highest_filled_state_percent": {"O 2p": 56, "Rh 4d": 35, "Pd 4d": 6, "Sr 4d": 2, "the rest": 2}, "shares_of_the_lowest_empty_state_percent": {"Rh 4d": 34, "O 2p": 33, "Pd 4d": 21, "Sr 4d": 4, "the rest": 8}}, "ground_state": {"method": "r²SCAN", "program": "our DFT code", "energy_above_hull_meV_per_atom": 39, "magnetic_order": "antiferromagnetic"}, "notes_on_the_results": {"notes": ["The remaining notes are on the crystal's structure and ground state.", "Without a U, the gap in r²SCAN of a compound with moments on an open d shell can be several times too narrow.", "The ground state leaves out spin–orbit coupling, which is strong on Rh, and can change or remove the moments, and with them the order and any gap."]}, "run_times": {"this_property": ["Our DFT code, r²SCAN single point with density of states, 2 runs (20 atoms, 168 k-points, 864-point k-mesh for the density of states, spin-polarised): 2.6 to 7.7 min each on 16 vCPUs.", "Of these, the runs added for the analysis of the shells (methods run: r²SCAN) used 2.0 vCPU-hours.", "Of these, the runs added for the analysis of the band edges (methods run: r²SCAN) used 42 vCPU-minutes.", "A calculation may also rest on runs that weren't added for it."]}}